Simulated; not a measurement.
{"subject": "Diffusion of Si along the coincidence interface of Rh(111) with two sheets of graphene", "series": ["Solutes and the host's own atoms diffusing along the coincidence interface of Rh(111) with two sheets of graphene, in which the moving element changes", "Diffusion of Si along interfaces of Rh (fcc), in which the liner or cap changes"], "method": "Plane-wave PAW r²SCAN+rVV10, at a cutoff of 450 eV, with no spin–orbit coupling, zero-point energy, tunnelling or entropy. The periodic cell has 155 sites and one defect, 9.7 Å from its images. Its size is fixed, as are the atoms at its second interface, 15.8 Å away through the Rh and 6.4 Å on the other side. The sheets were kept from sliding as a whole. The perfect crystal's cell has 108 sites, and meshes that are about as dense. A learned potential proposed the defect's forms and the hops between them, some of several atoms at once, from 4.5 Å into the Rh, where heights are negative, to 1.0 Å beyond the interface. The guest wasn't tried on the sites of the C or inside that, where it may lie lower. An optimiser of ours then relaxed on r²SCAN+rVV10's forces the forms that might be lowest, and the forms and saddles of the lowest routes, aiming at 0.03 eV/Å, on 6 k-points and with a Gaussian smearing of 0.25 eV. Those runs had no spin. It passed by those of the host's hops that the potential, corrected by the case's DFT results, put about 0.3 eV or more under their route's top. Hops in which atoms pass from site to site in a ring round the cell were left out. Each relaxed hop was traced from end to end, in steps that move no atom by more than about 1 Å, so a short one may have no points but its ends and its top. No frequencies were calculated. Each energy is a single point on 35 k-points, with a search for lower electronic states, extrapolated from a smearing of 0.15 eV. There the program solves a few k-points and interpolates to the rest, and the search's trials take a coarser mesh. The other methods are such single points on r²SCAN+rVV10's deciding structures, on 35 k-points, scaled to their own volume of Rh: rev-vdW-DF2 (390 eV, lengths × 1.0064) and RPBE+D4 (390 eV, lengths × 0.995). Lengths, charges and moments are r²SCAN+rVV10's. A route is a chain of hops that carries Si on without end, at least partly along the named direction, and its migration barrier is its highest point over that defect's lowest form. A guest and its vacancy or extra atom travel together, within about half the cell's width, so routes on which they part are left out. Each activation energy counts from the lowest state in its own cell, so where the interface binds the mover it can have a higher one than the crystal and still carry more. An activation energy adds the cost of forming that defect from the lowest state of Si in the same cell, with the host's atoms taken from or given to the perfect crystal.", "known_errors": "In random cases without a gap, a second search, twice as hard and on another potential, changed the easiest direction's value by 0.03 eV on average (2% of the mean value), and by over 0.1 eV in 4 of 32, and the other direction's by 0.02 eV on average (1% of the mean value), and by over 0.1 eV in 3 of 32. In tests, mostly of metals' grain boundaries, a new search in a cell of about twice the area changed the easiest direction's value by 0.15 eV on average (8% of the mean value), and by over 0.1 eV in 7 of 12, and the other direction's by 0.13 eV on average (6% of the mean value), and by over 0.1 eV in 3 of 11. One ordered boundary or interface at 0 K isn't a real one, which is more disordered and has many routes.", "lab_check": "This sort missed its lab check, of activation energies along wires' interfaces. Differences between liners or caps were off by 0.39 eV, or 128% of their measured size. Real liners and caps are often amorphous, and ours are crystals.", "clean_interface": {"method": "r²SCAN+rVV10", "surface_cells_of_wire_and_partner": [13, 16], "angle_between_their_shortest_lattice_vectors_deg": 13.9, "wire_strain_percent": 0, "partner_principal_strains_percent": [-1.6, -1.6], "wire_thickness_A": 15.8, "partner_thickness_A": 6.4, "wire_atoms_in_a_full_layer": 13, "wire_atoms_added_at_the_interface": 0, "wires_outer_layers": [{"atoms": 13, "spacing_from_the_partners_first_layer_A": 3.16}], "pairs_across_the_interface": {"Rh-C": {"shortest_A": 2.91}}, "work_of_separation_J_m2": 0.61, "work_of_parting_one_layer_within_the_wire_J_m2": 5.23, "found_by": "learned potentials' searches over translations and the number of the wire's atoms, with the lowest forms relaxed in r²SCAN+rVV10. The orientation and termination were chosen, and the interface was kept sharp."}, "doubts": ["Some of these results are doubtful; see the notes after them."], "in_the_perfect_crystal": [{"defect": "Si on a site", "searched": {"PET-MAD": {"starts": 5, "forms": 1}, "r²SCAN+rVV10": {"forms": 1}}, "forms": [{"form": "A", "Si": {"neighbours_A": {"Rh": [2.65, 2.65, 2.65, 2.65, 2.65, 2.65, 2.65, 2.65, 2.65, 2.65, 2.65, 2.65]}, "next_atom_beyond_those_A": 3.79, "Voronoi_volume_A3": 13.2, "from_the_nearest_Rh_site_A": 0.0, "Bader_charge_e": 0.68}, "over_the_lowest_form_eV": {"r²SCAN+rVV10": 0.0}}], "lowest_form_over_the_lowest_state_of_Si_here_eV": {"r²SCAN+rVV10": 0.0, "rev-vdW-DF2": 0.0, "RPBE+D4": 0.0}}, {"defect": "Si in place of Rh, with one Rh vacancy", "searched": {"PET-MAD": {"starts": 20, "forms": 4, "paths": 9}, "r²SCAN+rVV10": {"forms": 1, "paths": 2}}, "forms": [{"form": "A", "Si": {"neighbours_A": {"Rh": [2.59, 2.59, 2.59, 2.59, 2.65, 2.66, 2.67, 2.67, 2.67, 2.67, 2.69]}, "next_atom_beyond_those_A": 3.73, "Voronoi_volume_A3": 14.0, "from_the_nearest_Rh_site_A": 0.04, "Bader_charge_e": 0.67}, "emptiest_Rh_site_before_it_was_emptied": {"neighbours_A": {"Rh": [2.68, 2.68, 2.68, 2.68, 2.68, 2.68, 2.68, 2.68, 2.68, 2.68, 2.68, 2.68]}, "next_atom_beyond_those_A": 3.79, "Voronoi_volume_A3": 13.6}, "nearest_atom_to_that_site_now_A": 2.6, "Si_to_that_A": 2.63, "over_the_lowest_form_eV": {"r²SCAN+rVV10": 0.0}}], "lowest_form_over_the_lowest_state_of_Si_here_eV": {"r²SCAN+rVV10": 1.87, "rev-vdW-DF2": 1.8, "RPBE+D4": 2.53}, "main_hops": [{"hop": 1, "between_forms": ["A", "A"], "atoms_that_move_A": [["Si", 2.59]], "Si_at_the_top": {"neighbours_A": {"Rh": [2.32, 2.32, 2.32, 2.32]}, "next_atom_beyond_those_A": 2.94, "Voronoi_volume_A3": 16.2, "Bader_charge_e": 1.25}, "top_over_its_two_ends_eV": {"r²SCAN+rVV10": [0.47, 0.47]}, "top_over_the_lowest_form_eV": {"r²SCAN+rVV10": 0.47}}, {"hop": 2, "between_forms": ["A", "A"], "atoms_that_move_A": [["Rh", 2.54]], "Rh_at_the_top": {"neighbours_A": {"Si": [2.28], "Rh": [2.43, 2.5, 2.7, 2.7, 2.71]}, "next_atom_beyond_those_A": 3.19, "Voronoi_volume_A3": 17.0, "Bader_charge_e": -0.29}, "top_over_its_two_ends_eV": {"r²SCAN+rVV10": [1.22, 1.22]}, "top_over_the_lowest_form_eV": {"r²SCAN+rVV10": 1.22}}], "lowest_route_in_any_direction": {"hops_in_a_repeat": 4, "repeat_A": 2.67, "highest_hop": 2, "migration_barrier_eV": {"r²SCAN+rVV10": 1.22, "rev-vdW-DF2": 1.17, "RPBE+D4": 1.26}}}, {"defect": "Si as an interstitial, or on a site beside an interstitial Rh atom", "not_calculated": "The learned potential put this defect's forms, and any routes that it found, over 1 eV above another's."}], "at_the_interface": [{"defect": "Si on a site", "searched": {"PET-MAD": {"starts": 26, "forms": 10}, "r²SCAN+rVV10": {"forms": 5}}, "forms": [{"form": "A", "Si": {"height_A": -1.75, "neighbours_A": {"Rh": [2.5, 2.51, 2.51, 2.64, 2.65, 2.65, 2.65, 2.66, 2.67]}, "next_atom_beyond_those_A": 3.58, "Voronoi_volume_A3": 15.6, "from_the_nearest_Rh_site_A": 0.17, "Bader_charge_e": 0.56}, "over_the_lowest_form_eV": {"r²SCAN+rVV10": 0.0}}, {"form": "B", "Si": {"height_A": -1.76, "neighbours_A": {"Rh": [2.51, 2.51, 2.51, 2.64, 2.65, 2.65, 2.65, 2.66, 2.67]}, "next_atom_beyond_those_A": 3.46, "Voronoi_volume_A3": 15.6, "from_the_nearest_Rh_site_A": 0.18, "Bader_charge_e": 0.56}, "over_the_lowest_form_eV": {"r²SCAN+rVV10": 0.02}}, {"form": "C", "Si": {"height_A": -1.77, "neighbours_A": {"Rh": [2.5, 2.5, 2.5, 2.64, 2.64, 2.65, 2.66, 2.67, 2.68]}, "next_atom_beyond_those_A": 3.41, "Voronoi_volume_A3": 15.4, "from_the_nearest_Rh_site_A": 0.19, "Bader_charge_e": 0.57}, "over_the_lowest_form_eV": {"r²SCAN+rVV10": 0.03}}], "lowest_form_over_the_lowest_state_of_Si_here_eV": {"r²SCAN+rVV10": 0.0, "rev-vdW-DF2": 0.0, "RPBE+D4": 0.0}}, {"defect": "Si in place of Rh, with one Rh vacancy", "searched": {"PET-MAD": {"starts": 240, "forms": 208, "paths": 369}, "r²SCAN+rVV10": {"forms": 35, "paths": 12, "further_tops_looked_at": 16}}, "forms": [{"form": "A", "Si": {"height_A": -1.78, "neighbours_A": {"Rh": [2.46, 2.49, 2.5, 2.59, 2.6, 2.6, 2.68, 2.71]}, "next_atom_beyond_those_A": 3.52, "Voronoi_volume_A3": 16.7, "from_the_nearest_Rh_site_A": 0.21, "Bader_charge_e": 0.55, "moment_muB": -0.01}, "emptiest_Rh_site_before_it_was_emptied": {"height_A": -1.58, "neighbours_A": {"Rh": [2.65, 2.65, 2.65, 2.67, 2.68, 2.68, 2.68, 2.69, 2.69]}, "next_atom_beyond_those_A": 3.15, "Voronoi_volume_A3": 15.9}, "nearest_atom_to_that_site_now_A": 2.58, "Si_to_that_A": 2.75, "over_the_lowest_form_eV": {"r²SCAN+rVV10": 0.0}}, {"form": "B", "Si": {"height_A": -1.77, "neighbours_A": {"Rh": [2.47, 2.49, 2.5, 2.6, 2.63, 2.63, 2.65, 2.67]}, "next_atom_beyond_those_A": 3.55, "Voronoi_volume_A3": 16.7, "from_the_nearest_Rh_site_A": 0.2, "Bader_charge_e": 0.55}, "emptiest_Rh_site_before_it_was_emptied": {"height_A": -1.58, "neighbours_A": {"Rh": [2.65, 2.65, 2.65, 2.67, 2.67, 2.68, 2.68, 2.69, 2.69]}, "next_atom_beyond_those_A": 3.15, "Voronoi_volume_A3": 15.9}, "nearest_atom_to_that_site_now_A": 2.6, "Si_to_that_A": 2.74, "over_the_lowest_form_eV": {"r²SCAN+rVV10": 0.03}}, {"form": "C", "Si": {"height_A": -1.78, "neighbours_A": {"Rh": [2.47, 2.49, 2.49, 2.61, 2.63, 2.64, 2.65, 2.66]}, "next_atom_beyond_those_A": 3.55, "Voronoi_volume_A3": 16.8, "from_the_nearest_Rh_site_A": 0.2, "Bader_charge_e": 0.55, "moment_muB": -0.0}, "emptiest_Rh_site_before_it_was_emptied": {"height_A": -1.59, "neighbours_A": {"Rh": [2.64, 2.65, 2.65, 2.67, 2.68, 2.68, 2.68, 2.68, 2.68]}, "next_atom_beyond_those_A": 3.38, "Voronoi_volume_A3": 16.2}, "nearest_atom_to_that_site_now_A": 2.59, "Si_to_that_A": 2.73, "over_the_lowest_form_eV": {"r²SCAN+rVV10": 0.03}}, {"form": "D", "Si": {"height_A": -1.79, "neighbours_A": {"Rh": [2.46, 2.49, 2.49, 2.59, 2.62, 2.62, 2.65, 2.7]}, "next_atom_beyond_those_A": 3.39, "Voronoi_volume_A3": 16.3, "from_the_nearest_Rh_site_A": 0.22, "Bader_charge_e": 0.56, "moment_muB": -0.01}, "emptiest_Rh_site_before_it_was_emptied": {"height_A": -1.58, "neighbours_A": {"Rh": [2.65, 2.65, 2.65, 2.67, 2.67, 2.68, 2.68, 2.69, 2.69]}, "next_atom_beyond_those_A": 3.15, "Voronoi_volume_A3": 15.9}, "nearest_atom_to_that_site_now_A": 2.59, "Si_to_that_A": 2.75, "over_the_lowest_form_eV": {"r²SCAN+rVV10": 0.04}}, {"form": "E", "Si": {"height_A": -1.79, "neighbours_A": {"Rh": [2.46, 2.49, 2.49, 2.62, 2.62, 2.64, 2.64, 2.67]}, "next_atom_beyond_those_A": 3.37, "Voronoi_volume_A3": 16.3, "from_the_nearest_Rh_site_A": 0.22, "Bader_charge_e": 0.56, "moment_muB": -0.01}, "emptiest_Rh_site_before_it_was_emptied": {"height_A": -1.58, "neighbours_A": {"Rh": [2.65, 2.65, 2.65, 2.67, 2.68, 2.68, 2.68, 2.69, 2.69]}, "next_atom_beyond_those_A": 3.15, "Voronoi_volume_A3": 15.9}, "nearest_atom_to_that_site_now_A": 2.59, "Si_to_that_A": 2.76, "over_the_lowest_form_eV": {"r²SCAN+rVV10": 0.06}}], "lowest_form_over_the_lowest_state_of_Si_here_eV": {"r²SCAN+rVV10": 1.22, "rev-vdW-DF2": 1.18, "RPBE+D4": 1.5}, "main_hops": [{"hop": 1, "between_forms": ["E", "D"], "atoms_that_move_A": [["Si", 2.81]], "Si_at_the_top": {"height_A": -1.78, "neighbours_A": {"Rh": [2.26, 2.27, 2.37, 2.66, 2.66]}, "next_atom_beyond_those_A": 3.37, "Voronoi_volume_A3": 19.0, "Bader_charge_e": 1.04, "moment_muB": -0.01}, "top_over_its_two_ends_eV": {"r²SCAN+rVV10": [0.61, 0.62]}, "top_over_the_lowest_form_eV": {"r²SCAN+rVV10": 0.66}}, {"hop": 2, "between_forms": ["one that isn't listed", "one that isn't listed"], "atoms_that_move_A": [["Rh", 2.6]], "Rh_at_the_top": {"height_A": -1.47, "neighbours_A": {"Si": [2.28], "Rh": [2.56, 2.68, 2.81, 2.81], "C": [2.87]}, "next_atom_beyond_those_A": 3.09, "Voronoi_volume_A3": 19.6, "Bader_charge_e": -0.27, "moment_muB": 0.48}, "top_over_the_lowest_form_eV": {"r²SCAN+rVV10": 0.82}}, {"hop": 3, "between_forms": ["E", "one that isn't listed"], "atoms_that_move_A": [["Rh", 2.58]], "Rh_at_the_top": {"height_A": -1.21, "neighbours_A": {"Si": [2.28], "C": [2.47, 2.82, 2.94], "Rh": [2.53, 2.74]}, "next_atom_beyond_those_A": 3.0, "Voronoi_volume_A3": 19.2, "Bader_charge_e": -0.27, "moment_muB": 0.12}, "top_over_the_lowest_form_eV": {"r²SCAN+rVV10": 0.83}}, {"hop": 4, "between_forms": ["A", "C"], "atoms_that_move_A": [["Rh", 2.57]], "Rh_at_the_top": {"height_A": -1.27, "neighbours_A": {"Si": [2.27], "Rh": [2.49]}, "next_atom_beyond_those_A": 2.75, "Voronoi_volume_A3": 19.9, "Bader_charge_e": -0.3, "moment_muB": 0.09}, "top_over_its_two_ends_eV": {"r²SCAN+rVV10": [0.86, 0.83]}, "top_over_the_lowest_form_eV": {"r²SCAN+rVV10": 0.86}}, {"hop": 5, "between_forms": ["one that isn't listed", "one that isn't listed"], "atoms_that_move_A": [["Rh", 2.62]], "Rh_at_the_top": {"height_A": -1.54, "neighbours_A": {"Si": [2.28], "Rh": [2.54, 2.7, 2.77, 2.77]}, "next_atom_beyond_those_A": 3.21, "Voronoi_volume_A3": 19.9, "Bader_charge_e": -0.28, "moment_muB": 0.53}, "top_over_the_lowest_form_eV": {"r²SCAN+rVV10": 0.86}}], "lowest_route_along_[-101]": {"hops_in_a_repeat": 16, "repeat_A": {"[-101]": 6.69, "[1-21]": 6.96}, "highest_hop": 4, "migration_barrier_eV": {"r²SCAN+rVV10": 0.86, "rev-vdW-DF2": 0.89, "RPBE+D4": 0.89}}, "lowest_route_along_[1-21]": {"hops_in_a_repeat": 16, "repeat_A": {"[-101]": 6.69, "[1-21]": 6.96}, "highest_hop": 4, "migration_barrier_eV": {"r²SCAN+rVV10": 0.86, "rev-vdW-DF2": 0.89, "RPBE+D4": 0.89}}}, {"defect": "Si as an interstitial, or on a site beside an interstitial Rh atom", "searched": {"PET-MAD": {"starts": 174, "forms": 61, "paths": 456}, "r²SCAN+rVV10": {"forms": 12, "paths": 4, "further_tops_looked_at": 23}}, "forms": [{"form": "A", "Si": {"height_A": -1.84, "neighbours_A": {"Rh": [2.23, 2.38, 2.43, 2.43, 2.48, 2.64, 2.65, 2.73]}, "next_atom_beyond_those_A": 2.93, "Voronoi_volume_A3": 13.3, "from_the_nearest_Rh_site_A": 0.42, "Bader_charge_e": 1.17}, "Rh_atom_farthest_off_a_site": {"height_A": -0.05, "neighbours_A": {"Si": [2.23], "C": [2.27, 2.28, 2.35, 2.38, 2.4, 2.42], "Rh": [2.47, 2.66, 2.88]}, "next_atom_beyond_those_A": 3.24, "Voronoi_volume_A3": 13.4, "from_the_nearest_Rh_site_A": 1.83}, "Si_to_that_A": 2.23, "host_atoms_well_off_their_sites": 1, "over_the_lowest_form_eV": {"r²SCAN+rVV10": 0.0}}, {"form": "B", "Si": {"height_A": -1.84, "neighbours_A": {"Rh": [2.23, 2.37, 2.41, 2.43, 2.49, 2.62, 2.66, 2.71]}, "next_atom_beyond_those_A": 2.94, "Voronoi_volume_A3": 13.3, "from_the_nearest_Rh_site_A": 0.44, "Bader_charge_e": 1.16}, "Rh_atom_farthest_off_a_site": {"height_A": -0.04, "neighbours_A": {"Si": [2.23], "C": [2.32, 2.33, 2.33, 2.34, 2.34, 2.37], "Rh": [2.48, 2.68, 2.85]}, "next_atom_beyond_those_A": 3.28, "Voronoi_volume_A3": 13.5, "from_the_nearest_Rh_site_A": 1.82}, "Si_to_that_A": 2.23, "host_atoms_well_off_their_sites": 1, "over_the_lowest_form_eV": {"r²SCAN+rVV10": 0.05}}, {"form": "C", "Si": {"height_A": -1.78, "neighbours_A": {"Rh": [2.24, 2.43, 2.43, 2.44, 2.44, 2.66, 2.67, 2.69]}, "next_atom_beyond_those_A": 3.09, "Voronoi_volume_A3": 13.6, "from_the_nearest_Rh_site_A": 0.36, "Bader_charge_e": 1.14}, "Rh_atom_farthest_off_a_site": {"height_A": -0.08, "neighbours_A": {"C": [2.23, 2.29, 2.32, 2.52, 2.58, 2.65], "Si": [2.24], "Rh": [2.48, 2.5]}, "next_atom_beyond_those_A": 3.09, "Voronoi_volume_A3": 13.9, "from_the_nearest_Rh_site_A": 1.89}, "Si_to_that_A": 2.24, "host_atoms_well_off_their_sites": 1, "over_the_lowest_form_eV": {"r²SCAN+rVV10": 0.09}}, {"form": "D", "Si": {"height_A": -1.86, "neighbours_A": {"Rh": [2.21, 2.34, 2.42, 2.5, 2.5, 2.57, 2.61, 2.73]}, "next_atom_beyond_those_A": 3.0, "Voronoi_volume_A3": 13.3, "from_the_nearest_Rh_site_A": 0.4, "Bader_charge_e": 1.18}, "Rh_atom_farthest_off_a_site": {"height_A": -0.16, "neighbours_A": {"C": [2.12, 2.31, 2.35], "Si": [2.21], "Rh": [2.42, 2.54]}, "next_atom_beyond_those_A": 2.76, "Voronoi_volume_A3": 14.1, "from_the_nearest_Rh_site_A": 1.82}, "Si_to_that_A": 2.21, "host_atoms_well_off_their_sites": 1, "over_the_lowest_form_eV": {"r²SCAN+rVV10": 0.47}}], "lowest_form_over_the_lowest_state_of_Si_here_eV": {"r²SCAN+rVV10": 0.71, "rev-vdW-DF2": 0.68, "RPBE+D4": 1.39}, "main_hops": [{"hop": 1, "between_forms": ["one that isn't listed", "one that isn't listed"], "atoms_that_move_A": [["Si", 2.14], ["Rh", 1.94], ["Rh", 1.83]], "Si_at_the_top": {"height_A": -2.05, "neighbours_A": {"Rh": [2.22, 2.24, 2.25, 2.26, 2.45, 2.45, 2.59]}, "next_atom_beyond_those_A": 3.33, "Voronoi_volume_A3": 11.9, "Bader_charge_e": 1.62}, "top_over_the_lowest_form_eV": {"r²SCAN+rVV10": 0.97}}, {"hop": 2, "between_forms": ["C", "one that isn't listed"], "atoms_that_move_A": [["Si", 2.32], ["Rh", 1.91], ["Rh", 1.8]], "Si_at_the_top": {"height_A": -2.04, "neighbours_A": {"Rh": [2.23, 2.23, 2.25, 2.26, 2.43, 2.48, 2.61]}, "next_atom_beyond_those_A": 3.29, "Voronoi_volume_A3": 12.0, "Bader_charge_e": 1.63}, "top_over_the_lowest_form_eV": {"r²SCAN+rVV10": 1.01}}, {"hop": 3, "between_forms": ["D", "B"], "atoms_that_move_A": [["Si", 2.3], ["Rh", 1.84], ["Rh", 1.8]], "Si_at_the_top": {"height_A": -2.02, "neighbours_A": {"Rh": [2.23, 2.24, 2.25, 2.27, 2.41, 2.54, 2.6]}, "next_atom_beyond_those_A": 3.22, "Voronoi_volume_A3": 12.0, "Bader_charge_e": 1.64}, "top_over_its_two_ends_eV": {"r²SCAN+rVV10": [0.61, 1.03]}, "top_over_the_lowest_form_eV": {"r²SCAN+rVV10": 1.08}}], "lowest_route_along_[-101]": {"hops_in_a_repeat": 9, "repeat_A": {"[-101]": 9.37, "[1-21]": 2.32}, "highest_hop": 3, "migration_barrier_eV": {"r²SCAN+rVV10": 1.08, "rev-vdW-DF2": 1.01, "RPBE+D4": 0.7}}, "lowest_route_along_[1-21]": {"hops_in_a_repeat": 9, "repeat_A": {"[-101]": 9.37, "[1-21]": 2.32}, "highest_hop": 3, "migration_barrier_eV": {"r²SCAN+rVV10": 1.08, "rev-vdW-DF2": 1.01, "RPBE+D4": 0.7}}}], "result": {"in the perfect crystal": {"carried_in_r²SCAN+rVV10_by": "Si in place of Rh, with one Rh vacancy", "activation_energy_eV": {"r²SCAN+rVV10": 3.08, "rev-vdW-DF2": 2.97, "RPBE+D4": 3.8}}, "along [-101]": {"carried_in_r²SCAN+rVV10_by": "Si as an interstitial, or on a site beside an interstitial Rh atom", "activation_energy_eV": {"r²SCAN+rVV10": 1.79, "rev-vdW-DF2": 1.69, "RPBE+D4": 2.09}}, "along [1-21]": {"carried_in_r²SCAN+rVV10_by": "Si as an interstitial, or on a site beside an interstitial Rh atom", "activation_energy_eV": {"r²SCAN+rVV10": 1.79, "rev-vdW-DF2": 1.69, "RPBE+D4": 2.09}}, "segregation_energy_eV_negative_if_bound": {"r²SCAN+rVV10": -0.54, "rev-vdW-DF2": -0.57, "RPBE+D4": -0.47}, "easiest_top_over_the_lowest_state_in_the_perfect_crystal_eV": {"r²SCAN+rVV10": 1.25, "rev-vdW-DF2": 1.12, "RPBE+D4": 1.62}, "easiest_direction_less_the_perfect_crystal_eV": {"r²SCAN+rVV10": -1.3, "rev-vdW-DF2": -1.28, "RPBE+D4": -1.7}, "agreement": "The methods agree on the sign. In r²SCAN+rVV10, rev-vdW-DF2 and RPBE+D4 the activation energy is lower along the interface. They span 0.42 eV, or 25% of the largest.", "with_the_segregation_energy_counted": {"about": "That difference plus the segregation energy is the change in the activation energy of the flux of Si, while it's dilute and in equilibrium with the perfect crystal. A strongly bound one soon fills its sites, and then gains less.", "easiest_direction_less_the_perfect_crystal_eV": {"r²SCAN+rVV10": -1.84, "rev-vdW-DF2": -1.84, "RPBE+D4": -2.18}, "agreement": "The methods agree on the sign. In r²SCAN+rVV10, rev-vdW-DF2 and RPBE+D4 that flux has a lower activation energy along the interface. They span 0.34 eV, or 16% of the largest."}, "log10_rates": {"about": "The common logarithm of (kT/h) exp(−E/kT), per second, with that activation energy as E. The prefactor is assumed, and entropies and correlation are left out, so it may be off by a few powers of ten.", "at_100_C": {"easiest direction": {"r²SCAN+rVV10": -11.3, "rev-vdW-DF2": -9.9, "RPBE+D4": -15.3, "spread": 5.4}, "perfect crystal": {"r²SCAN+rVV10": -28.7, "rev-vdW-DF2": -27.2, "RPBE+D4": -38.4, "spread": 11.2}}, "at_400_C": {"easiest direction": {"r²SCAN+rVV10": -0.3, "rev-vdW-DF2": 0.5, "RPBE+D4": -2.5, "spread": 3.0}, "perfect crystal": {"r²SCAN+rVV10": -9.9, "rev-vdW-DF2": -9.1, "RPBE+D4": -15.3, "spread": 6.2}}}}, "structures": {"of": "Si as an interstitial, or on a site beside an interstitial Rh atom, at the interface, relaxed in r²SCAN+rVV10", "cell_A": [[9.3746, 2.3196, 0.0], [-6.6962, 6.9589, 0.0], [0.0, 0.0, 22.1977]], "interface_at_z_A": 11.1, "symbols": "C C C C C C C C C C C C C C C C C C C C C C C C C C C C C C C C Rh Rh Rh Rh Rh Rh Rh Rh Rh Rh Rh Rh Rh C C C C C C C C C C C C C C C C C C C C C C C C C C C C C C C C Rh Rh Rh Rh Rh Rh Rh Rh Rh Rh Rh Rh Rh Rh Rh Rh Rh Rh Rh Rh Rh Rh Rh Rh Rh Rh Rh Rh Rh Rh Rh Rh Rh Rh Rh Rh Rh Rh Rh Rh Rh Rh Rh Rh Rh Rh Rh Rh Rh Rh Rh Rh Rh Rh Rh Rh Rh Rh Rh Rh Rh Rh Rh Rh Rh Rh Rh Rh Rh Rh Rh Rh Rh Rh Rh Rh Rh Rh Si", "lowest_form_A": [[2.35, 0.58, 16.37], [3.34, 1.57, 16.11], [-2.7, 5.8, 16.1], [-1.7, 6.78, 16.35], [4.68, 1.19, 16.09], [5.68, 2.14, 15.91], [-1.03, 4.07, 16.09], [-0.01, 5.02, 16.35], [-0.35, 6.39, 16.39], [0.67, 7.37, 16.35], [7.01, 1.77, 16.1], [8.01, 2.73, 16.09], [0.66, 2.35, 16.37], [1.67, 3.3, 16.09], [1.34, 4.65, 16.1], [2.34, 5.62, 15.91], [2.01, 6.96, 16.09], [3.01, 7.92, 16.11], [9.35, 2.32, 16.37], [0.99, 0.98, 16.42], [3.0, 2.91, 15.91], [4.0, 3.87, 15.66], [3.66, 5.23, 15.66], [4.67, 6.2, 15.66], [4.34, 7.55, 15.91], [-4.03, 6.18, 16.09], [5.35, 3.48, 15.66], [6.36, 4.46, 15.66], [-3.36, 3.5, 15.66], [-2.36, 4.46, 15.91], [7.68, 4.08, 15.91], [-0.7, 2.72, 16.11], [9.03, 2.5, 18.63], [-1.7, 2.51, 18.7], [-3.03, 4.83, 18.7], [-4.35, 7.18, 18.63], [0.97, 2.53, 18.63], [-0.33, 4.84, 18.62], [-1.7, 7.15, 18.62], [3.67, 2.55, 18.7], [2.35, 4.85, 18.7], [0.98, 7.18, 18.62], [6.33, 2.54, 18.7], [5.01, 4.84, 18.72], [3.69, 7.16, 18.7], [2.32, 0.58, 13.0], [-3.03, 7.15, 13.0], [-2.69, 5.8, 12.88], [-1.35, 5.42, 12.87], [4.68, 1.17, 12.96], [-0.67, 7.74, 12.92], [-1.02, 4.07, 12.78], [0.32, 3.68, 12.84], [-0.35, 6.39, 12.92], [0.99, 6.0, 12.84], [7.02, 1.75, 12.83], [1.66, 8.32, 12.82], [0.64, 2.33, 12.87], [1.98, 1.94, 12.94], [1.32, 4.65, 12.82], [2.66, 4.28, 12.74], [1.99, 6.97, 12.79], [3.33, 6.59, 12.67], [9.36, 2.33, 12.85], [-5.38, 6.57, 12.9], [3.0, 2.92, 12.84], [4.35, 2.53, 12.85], [3.66, 5.23, 12.62], [5.01, 4.84, 12.56], [-5.04, 5.23, 12.74], [-3.7, 4.84, 12.71], [5.35, 3.49, 12.68], [6.68, 3.1, 12.71], [-3.36, 3.49, 12.59], [-2.02, 3.1, 12.66], [-1.68, 1.75, 12.69], [-0.35, 1.36, 12.82], [-5.71, 6.4, 20.84], [-0.34, 1.75, 20.84], [-1.68, 4.08, 20.83], [-3.03, 6.4, 20.82], [2.33, 1.74, 20.84], [0.99, 4.06, 20.81], [-0.35, 6.39, 20.82], [5.01, 1.73, 20.83], [3.66, 4.06, 20.84], [2.32, 6.39, 20.83], [1.01, 8.71, 20.82], [6.36, 4.06, 20.83], [5.01, 6.4, 20.84], [-4.36, 5.61, 0.8], [0.99, 0.97, 0.8], [-0.35, 3.3, 0.79], [-1.68, 5.61, 0.79], [3.68, 0.97, 0.79], [2.33, 3.29, 0.8], [0.99, 5.61, 0.78], [-0.35, 7.93, 0.78], [5.01, 3.29, 0.79], [3.67, 5.61, 0.79], [2.33, 7.93, 0.79], [7.68, 3.29, 0.8], [-3.03, 3.3, 0.79], [-3.03, 4.84, 2.98], [-4.37, 7.16, 2.99], [0.99, 2.51, 2.98], [-0.35, 4.84, 2.98], [-1.69, 7.16, 2.98], [3.66, 2.51, 2.99], [2.33, 4.84, 2.98], [0.99, 7.16, 2.98], [6.35, 2.51, 2.98], [5.01, 4.83, 2.97], [3.67, 7.16, 2.98], [9.03, 2.52, 2.99], [-1.68, 2.51, 2.98], [-1.69, 4.06, 5.17], [-3.02, 6.36, 5.16], [2.33, 1.74, 5.18], [0.97, 4.07, 5.15], [-0.35, 6.38, 5.17], [5.01, 1.74, 5.17], [3.67, 4.06, 5.16], [2.33, 6.38, 5.17], [0.99, 8.7, 5.18], [6.37, 4.07, 5.14], [5.01, 6.36, 5.16], [-5.7, 6.38, 5.17], [-0.35, 1.74, 5.18], [-0.33, 3.28, 7.36], [-1.68, 5.61, 7.35], [3.66, 0.98, 7.37], [2.33, 3.28, 7.33], [0.99, 5.61, 7.33], [-0.36, 7.93, 7.34], [3.67, 5.6, 7.33], [2.32, 7.92, 7.34], [7.68, 3.29, 7.34], [-3.02, 3.29, 7.33], [-4.36, 5.58, 7.31], [0.98, 0.96, 7.32], [1.05, 2.48, 9.53], [-0.34, 4.84, 9.5], [-1.7, 7.16, 9.5], [3.32, 1.57, 11.05], [2.31, 4.85, 9.49], [0.96, 7.16, 9.49], [6.35, 2.5, 9.49], [5.04, 4.87, 9.5], [3.64, 7.12, 9.49], [9.01, 2.5, 9.5], [-1.68, 2.51, 9.5], [-3.02, 4.85, 9.48], [-4.48, 7.04, 9.42], [5.02, 3.29, 7.31], [3.74, 2.84, 9.26]], "top_of_the_easiest_route_A": [[2.35, 0.58, 16.37], [3.34, 1.57, 16.11], [-2.7, 5.8, 16.1], [-1.7, 6.78, 16.35], [4.68, 1.19, 16.09], [5.68, 2.14, 15.91], [-1.03, 4.07, 16.09], [-0.01, 5.02, 16.35], [-0.35, 6.39, 16.39], [0.67, 7.37, 16.35], [7.01, 1.77, 16.1], [8.01, 2.73, 16.09], [0.66, 2.35, 16.37], [1.67, 3.3, 16.09], [1.34, 4.65, 16.1], [2.34, 5.62, 15.91], [2.01, 6.96, 16.09], [3.01, 7.92, 16.11], [9.35, 2.32, 16.37], [0.99, 0.98, 16.42], [3.0, 2.91, 15.91], [4.0, 3.87, 15.66], [3.66, 5.23, 15.66], [4.67, 6.2, 15.66], [4.34, 7.55, 15.91], [-4.03, 6.18, 16.09], [5.35, 3.48, 15.66], [6.36, 4.46, 15.66], [-3.36, 3.5, 15.66], [-2.36, 4.46, 15.91], [7.68, 4.08, 15.91], [-0.7, 2.72, 16.11], [9.03, 2.5, 18.63], [-1.7, 2.51, 18.7], [-3.03, 4.83, 18.7], [-4.35, 7.18, 18.63], [0.97, 2.53, 18.63], [-0.33, 4.84, 18.62], [-1.7, 7.15, 18.62], [3.67, 2.55, 18.7], [2.35, 4.85, 18.7], [0.98, 7.18, 18.62], [6.33, 2.54, 18.7], [5.01, 4.84, 18.72], [3.69, 7.16, 18.7], [2.34, 0.59, 12.66], [-3.02, 7.16, 12.79], [-2.69, 5.8, 12.83], [-1.35, 5.42, 12.88], [4.68, 1.16, 12.8], [-0.68, 7.74, 12.89], [-1.01, 4.07, 12.81], [0.32, 3.69, 12.81], [-0.35, 6.39, 12.93], [0.99, 6.01, 12.88], [7.02, 1.75, 12.84], [1.66, 8.32, 12.82], [0.66, 2.33, 12.76], [1.99, 1.95, 12.71], [1.33, 4.66, 12.82], [2.66, 4.28, 12.71], [1.99, 6.97, 12.81], [3.33, 6.58, 12.72], [9.35, 2.33, 12.74], [-5.38, 6.58, 12.66], [2.99, 2.92, 12.64], [4.34, 2.51, 12.63], [3.67, 5.24, 12.69], [5.01, 4.85, 12.63], [-5.03, 5.22, 12.69], [-3.69, 4.84, 12.72], [5.35, 3.5, 12.64], [6.69, 3.1, 12.72], [-3.36, 3.49, 12.67], [-2.02, 3.11, 12.71], [-1.68, 1.75, 12.72], [-0.35, 1.36, 12.76], [-5.71, 6.4, 20.84], [-0.34, 1.75, 20.84], [-1.68, 4.08, 20.83], [-3.04, 6.4, 20.82], [2.32, 1.75, 20.84], [0.98, 4.06, 20.82], [-0.35, 6.39, 20.82], [5.01, 1.74, 20.83], [3.66, 4.07, 20.84], [2.32, 6.4, 20.83], [1.0, 8.71, 20.82], [6.36, 4.07, 20.84], [5.0, 6.4, 20.84], [-4.37, 5.62, 0.8], [0.99, 0.98, 0.8], [-0.36, 3.3, 0.8], [-1.69, 5.62, 0.79], [3.67, 0.98, 0.79], [2.33, 3.3, 0.8], [0.99, 5.62, 0.79], [-0.35, 7.94, 0.79], [5.0, 3.3, 0.8], [3.66, 5.62, 0.8], [2.32, 7.94, 0.8], [7.68, 3.3, 0.8], [-3.03, 3.3, 0.8], [-3.04, 4.85, 2.98], [-4.38, 7.17, 2.98], [0.98, 2.53, 2.98], [-0.35, 4.85, 2.98], [-1.69, 7.17, 2.98], [3.66, 2.53, 2.98], [2.32, 4.85, 2.99], [0.98, 7.17, 2.98], [6.35, 2.53, 2.98], [5.0, 4.85, 3.0], [3.66, 7.17, 2.99], [9.02, 2.53, 2.99], [-1.69, 2.52, 3.0], [-1.7, 4.07, 5.18], [-3.05, 6.36, 5.13], [2.32, 1.76, 5.17], [0.96, 4.08, 5.17], [-0.36, 6.4, 5.18], [5.02, 1.78, 5.14], [3.65, 4.07, 5.19], [2.31, 6.4, 5.18], [0.99, 8.72, 5.17], [6.34, 4.08, 5.19], [4.99, 6.39, 5.18], [-5.71, 6.4, 5.2], [-0.35, 1.77, 5.19], [-0.37, 3.31, 7.36], [-1.71, 5.63, 7.34], [3.74, 0.93, 7.22], [2.32, 3.32, 7.35], [0.97, 5.62, 7.35], [-0.35, 7.95, 7.34], [4.98, 3.29, 7.4], [3.64, 5.62, 7.34], [2.32, 7.96, 7.34], [7.68, 3.32, 7.36], [-3.05, 3.32, 7.34], [-4.38, 5.65, 7.38], [0.99, 0.98, 7.38], [0.77, 2.63, 9.66], [-0.41, 4.91, 9.5], [-1.8, 7.25, 9.51], [2.31, 4.84, 9.52], [0.94, 7.15, 9.5], [6.41, 2.5, 9.49], [4.99, 4.97, 9.48], [3.57, 7.14, 9.48], [8.99, 2.51, 9.53], [-1.78, 2.56, 9.5], [-3.04, 4.88, 9.5], [-4.53, 6.88, 10.33], [4.07, 2.85, 10.44], [2.75, 1.68, 9.07]]}, "notes_on_the_results": {"doubts": ["For Si on a site, at the interface: in RPBE+D4, the program warns that its dispersion energy in the cell without the defect may not compare with other structures'.", "For Si on a site, at the interface: in RPBE+D4, the program warns that its dispersion energy at its lowest form may not compare with other structures'.", "For Si in place of Rh, with one Rh vacancy, at the interface: in RPBE+D4, the program warns that its dispersion energy in the cell without the defect may not compare with other structures'.", "For Si in place of Rh, with one Rh vacancy, at the interface: in RPBE+D4, the program warns that its dispersion energy at its lowest form may not compare with other structures'.", "For Si in place of Rh, with one Rh vacancy, at the interface: in RPBE+D4, the program warns that its dispersion energy at its highest point along [-101] may not compare with other structures'.", "For Si in place of Rh, with one Rh vacancy, at the interface: in RPBE+D4, the program warns that its dispersion energy at its highest point along [1-21] may not compare with other structures'.", "For Si as an interstitial, or on a site beside an interstitial Rh atom, at the interface: in RPBE+D4, the program warns that its dispersion energy in the cell without the defect may not compare with other structures'.", "For Si as an interstitial, or on a site beside an interstitial Rh atom, at the interface: in RPBE+D4, the program warns that its dispersion energy at its lowest form may not compare with other structures'.", "For Si as an interstitial, or on a site beside an interstitial Rh atom, at the interface: in RPBE+D4, the program warns that its dispersion energy at its highest point along [-101] may not compare with other structures'.", "For Si as an interstitial, or on a site beside an interstitial Rh atom, at the interface: in RPBE+D4, the program warns that its dispersion energy at its highest point along [1-21] may not compare with other structures'."]}, "run_times": ["r²SCAN+rVV10 stresses of the perfect crystal, for its lattice, in the DFT code (1 atoms): 10 s on 16 vCPUs (AMD EPYC).", "search for forms and paths on the learned potential PET-MAD, 23 runs (107 to 156 atoms): 2 to 3,888 s each on 8 vCPUs (AMD EPYC, Intel Xeon).", "search for forms and paths on the learned potential PET-MAD, 2 runs (154 to 156 atoms): 1,489 to 4,817 s each on 16 vCPUs (AMD EPYC, Intel Xeon).", "force constants on the learned potential PET-MAD, from which DFT's optimiser starts, 18 runs (154 to 156 atoms): 42 to 398 s each on 8 vCPUs (AMD EPYC, Intel Xeon).", "r²SCAN+rVV10 relaxations of forms, paths and saddles in the DFT code, 23 runs (154 to 156 atoms): 9 to 259 s each on one H100.", "r²SCAN+rVV10 single point, with a search for lower electronic states, in the DFT code, 24 runs (107 to 156 atoms): 33 to 102 s each on one H100.", "rev-vdW-DF2 stresses of the perfect crystal, for its lattice, in the DFT code (1 atoms): 8 s on 16 vCPUs (AMD EPYC).", "rev-vdW-DF2 single point, with a search for lower electronic states, in the DFT code, 10 runs (108 to 156 atoms): 21 to 35 s each on one H100.", "RPBE+D4 stresses of the perfect crystal, for its lattice, in the DFT code (1 atoms): 10 s on 16 vCPUs (AMD EPYC).", "RPBE+D4 single point, with a search for lower electronic states, in the DFT code, 10 runs (108 to 156 atoms): 20 to 33 s each on one H100.", "r²SCAN+rVV10 single point, with a search for lower electronic states, in the DFT code, 2 runs (108 to 155 atoms): 43 to 84 s each on one H200.", "rev-vdW-DF2 single point, with a search for lower electronic states, in the DFT code, 2 runs (108 to 155 atoms): 19 to 25 s each on one H200.", "RPBE+D4 single point, with a search for lower electronic states, in the DFT code, 2 runs (108 to 155 atoms): 17 to 18 s each on one H200.", "r²SCAN+rVV10 relaxations of forms, paths and saddles in the DFT code, 4 runs (107 to 108 atoms): 248 to 789 s each on 8 vCPUs (AMD EPYC 9755).", "rev-vdW-DF2 single point, with a search for lower electronic states, in the DFT code, 2 runs (107 atoms): 506 to 544 s each on 8 vCPUs (AMD EPYC 9755).", "RPBE+D4 single point, with a search for lower electronic states, in the DFT code, 2 runs (107 atoms): 436 to 482 s each on 8 vCPUs (AMD EPYC 9755)."]}